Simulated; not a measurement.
{"material": "amorphous As₂₃Te₇₇", "family": "infrared chalcogenide glasses", "design": {"base": "Te", "second": "As", "second_percent": 23, "third": null, "third_percent": 0, "fourth": null, "fourth_percent": 0}, "nominal_atomic_percent": {"As": 23.0, "Te": 77.0}, "method": "A learned potential (a NEP) made 4 melts of about 100 atoms at 1400 K. The DFT code then cooled them on r²SCAN+rVV10's own forces, from 1200 to 300 K at 14 K/ps under 0.3 GPa, at Γ, with large-core PAW datasets, a cutoff of 300 eV, a smearing of 0.15 eV, steps of 12 fs and a loose convergence of the electrons. It then relaxed the atoms and the volume at 0 K, with its usual datasets. The load was chosen to bring six trial glasses near their measured densities when a learned potential cooled them. So fast a quench leaves more disorder than a real glass has, and the composition may really crystallise or unmix. The DFT code calculated the cells in r²SCAN+rVV10 at Γ, without spin. A cell counts as relaxed if no force is over 0.15 eV/Å. A learned potential proposes how the ions follow a strain or a field, and directions in which it slides are pinned. That can leave one cell's modulus a fifth too high. The moduli are Voigt's averages, an upper bound. Neighbours are counted within 0.4 Å of the sum of their covalent radii but not across four-membered rings, and their means are over the atoms. The mean bond length averages each kind of bond's median. The formation energy is from the elements' crystals, in the same build and at the same cutoff but on their own k-meshes, with no correction. The electrons' responses are plain r²SCAN's. ε∞ and the Born charges are by perturbation theory, on a shifted 2×2×2 mesh. The spectrum is the DFT code's, of independent electrons on a 2×2×2 mesh, with the empty bands raised by HSE06's shift. Tauc's line is fitted where α is 100,000 to 400,000 per cm. The index is at 1550 nm, from that spectrum alone. The index leaves out the defects' absorption, below the Tauc gap or under 0.25 eV in r²SCAN. From that cut up to the foot of the range of Tauc's fit, or to 0.2 eV above the cut if that is higher, ε₂ is capped by a curve of Tauc's form, (1 − cut/E)², which is scaled to meet the spectrum there, so that ε₂ falls to zero with no step. That shape is a choice. The index's standard error holds the cut and the cap still. A nearly gapless cell's index can be a fifth from the others'. The gap between a cell's HSE06 levels is left out where its gap at Γ in r²SCAN+rVV10 is under 0.25 eV, as such a cell may have a lower state with spin. In plain r²SCAN the mean gap of the cells whose HSE06 gaps are given is 0.70 eV at Γ, but 0.57 eV on the spectrum's mesh, so a gap at Γ can overstate a cell's band gap.", "check_against_measurements": "None of these values has been checked against measurements.", "density_g_per_cm3": {"mean": 5.415, "standard_error": 0.044, "cells": 4}, "youngs_modulus_gpa": null, "refractive_index": {"mean": 4.241, "standard_error": 0.117, "cells": 4}, "static_dielectric_constant": {"mean": 25.244, "standard_error": 1.871, "cells": 3}, "tauc_gap_ev": {"mean": 0.756, "standard_error": 0.042, "cells": 4}, "mean_coordination": {"mean": 2.305, "standard_error": 0.01, "cells": 4}, "mean_bond_length_angstrom": {"mean": 2.709, "standard_error": 0.002, "cells": 4}, "formation_energy_ev_per_atom": {"mean": 0.112, "standard_error": 0.001, "cells": 4}, "reuss_lower_bound_on_youngs_modulus_gpa": null, "neighbours": {"As": {"As": {"number": 0.739, "median_distance_angstrom": 2.488}, "Te": {"number": 2.261, "median_distance_angstrom": 2.644}}, "Te": {"As": {"number": 0.675, "median_distance_angstrom": 2.644}, "Te": {"number": 1.422, "median_distance_angstrom": 2.804}}}, "spectrum": {"note": "Near and below the gap it includes the defect states that so fast a quench leaves. There one cell's transition can dominate, and so coarse a mesh can exaggerate it.", "photon_energy_ev": [0.3, 0.8, 1.3, 1.8, 2.3, 2.8, 3.3, 3.8], "epsilon_2": [0.0, 1.019, 8.013, 14.808, 17.122, 17.169, 14.879, 11.985]}, "each_cells_hse06_gap_between_levels_at_gamma_ev": [null, 0.859, 0.969, 1.164], "hse06_shift_of_the_spectrum_ev": 0.323, "each_cells_refractive_index": [4.35, 4.416, 4.3, 3.879], "notes_on_the_results": {"why_null": "Values of youngs_modulus_gpa and reuss_lower_bound_on_youngs_modulus_gpa that aren't known to be sound are left out.", "remarks": ["Cell 1 gave no response to a field. Its gap in r²SCAN is under 0.25 eV, at Γ or on a 2×2×2 mesh, which is too narrow for a response to a field.", "HSE06's highest filled and lowest empty levels at Γ may be a defect's.", "HSE06's shift is how much further apart it puts the six levels on each side of the gap, on average, than r²SCAN does.", "Tauc's line is fitted to the cells' mean r²SCAN spectrum of independent electrons, raised by HSE06's shift, where α is 100,000 to 400,000 cm⁻¹.", "The cells that have a spectrum have a mean density of 5.415 g/cm³.", "These cells' mean spectrum absorbs at the index's wavelength (α is about 10,000 cm⁻¹, before any cap), so that figure is the real part.", "The index depends on the place and the shape of its cut. With a linear ramp from 0.2 eV below the cut to 0.2 eV above it, in place of the cap, it would be 4.223."]}, "run_times": ["melt and quench on a learned NEP in LAMMPS, and an anneal on PET-MAD-S 1.6, of which only 4 hot melts are used here, 6 runs (97 to 103 atoms): 980 to 1,269 s each on 4 vCPUs (AMD EPYC).", "r²SCAN+rVV10 dynamics in the DFT code, for one of a quench's four stages, 16 runs (97 to 103 atoms): 142 to 230 s each on one H100.", "r²SCAN+rVV10 relaxation, 4 runs (97 to 103 atoms): 447 to 720 s each on 8 vCPUs (AMD EPYC, Intel Xeon).", "r²SCAN optical spectrum and HSE06 levels in the DFT code, 4 runs (97 to 103 atoms): 155 to 479 s each on 16 vCPUs (AMD EPYC, Intel Xeon).", "r²SCAN+rVV10 elastic constants in the DFT code, with the ions' moves proposed by the learned potential PET-MAD-S 1.6, 4 runs (97 to 103 atoms): 260 to 777 s each on 16 vCPUs (AMD EPYC, Intel Xeon).", "r²SCAN response to a field in the DFT code, 3 runs (97 to 103 atoms): 25 to 26 s each on one H100.", "r²SCAN+rVV10 force constants in the DFT code, along moves proposed by the learned potential PET-MAD-S 1.6, 3 runs (97 to 103 atoms): 184 to 257 s each on 16 vCPUs (AMD EPYC, Intel Xeon)."]}